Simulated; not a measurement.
{"formula": "Sr2RhO4", "space_group": "I4/mmm", "property": "electric field gradients and quadrupole couplings", "method": {"name": "r²SCAN", "program": "dft", "known_error": "In our tests on 74 crystals, none a known magnet or with a U, 83 quadrupole couplings lay typically 10% from the measured ones, but small ones can be far off, and in four salts with nearly degenerate d orbitals Fe's Mössbauer splittings were mostly 1.6 to 3 times too large."}, "notes": ["The gradients are for atoms at rest. Vzz is the tensor's principal value of largest size. A coupling is the size of eQVzz/h, for the isotope's tabulated quadrupole moment Q (Stone, IAEA, INDC(NDS)-0833, 2021). A site's number counts its element's sites in the structure's order.", "The gradients are those of the magnetic state, whose order, uneven filling of the orbitals or slight distortion can give a site a gradient or an asymmetry that the structure's symmetry forbids. Where it makes a site's atoms differ, the largest is given. An NQR line leaves out the hyperfine field of that order, which would split it.", "The remaining notes are on the crystal's structure and ground state.", "A real form can lie above another if it is made at high pressure or temperature. DFT can also misrank two forms, as r²SCAN puts rutile above anatase, and hcp Co above bcc.", "Without a U, r²SCAN can turn an insulating oxide or halide with moments into a metal.", "r²SCAN can give a metal moments that are too large, or that the real one lacks, and can choose the wrong order."], "caution": "Some of these results are doubtful; see the notes after them.", "structure": {"cell": {"a": 3.889, "c": 12.643}, "sites": [["Sr", "4e", 0, 0, 0.3545], ["Rh", "2a", 0, 0, 0], ["O", "4c", 0, 0.5, 0], ["O", "4e", 0, 0, 0.162]], "relaxed_in": "r²SCAN", "starting_structure": "a calculated one from the Materials Project"}, "values": {"sites": {"Sr": {"Vzz_1e21_V_per_m2": -2.8, "asymmetry": 0.0, "isotope": "87Sr", "quadrupole_coupling_size_MHz": 20.7, "highest_NQR_line_MHz": 3.44}, "Rh": {"Vzz_1e21_V_per_m2": -5.97, "asymmetry": 0.0}, "O1": {"Vzz_1e21_V_per_m2": 13.3, "asymmetry": 0.03, "Vzz_axis": "at right angles to c (towards a neighbouring Rh)", "isotope": "17O", "quadrupole_coupling_size_MHz": 8.21, "highest_NQR_line_MHz": 2.46}, "O2": {"Vzz_1e21_V_per_m2": 9.34, "asymmetry": 0.0, "Vzz_axis": "along c (towards a neighbouring Rh)", "isotope": "17O", "quadrupole_coupling_size_MHz": 5.78, "highest_NQR_line_MHz": 1.73}}}, "ground_state": {"method": "r²SCAN", "program": "dft", "energy_above_hull_meV_per_atom": 12, "magnetic_order": "ferromagnetic", "kind_of_order_is_decided_in_this_method": false}, "notes_on_the_results": {"notes": ["By Löwdin's projections, O1's p orbital along the axis of Vzz holds 1.44 electrons, and the two across it 1.74 each on average; O2's p orbital along the axis of Vzz holds 1.49 electrons, and the two across it 1.74 each on average. These counts move charge from anions to cations, so they compare only between sites with like neighbours, and to about 0.03 electron. In our tests such counts followed large changes of a gradient, but not always those of about 10%.", "At Sr and Rh, a coarser mesh of k-points may change the gradient by up to a quarter, or by 0.04 × 10²¹ V/m² where it is small.", "The remaining notes are on the crystal's structure and ground state.", "The crystal lies 12 meV per atom above another structure of this formula, one from the Materials Project in space group I4_1/acd.", "The magnetic order is undecided, since the lowest states are too close to rank with confidence.", "The ground state leaves out spin–orbit coupling, which is strong on Rh, and can change or remove the moments, and with them the order and any gap."]}, "run_times": {"this_property": ["r²SCAN single point with electric field gradients, 2 runs (7 atoms, spin-polarised): 13 s (3,969 k-points) and 14 s (1,944 k-points) on 16 vCPUs (AMD EPYC).", "r²SCAN single point (7 atoms, 972 k-points, spin-polarised): 21 s on 4 vCPUs (AMD EPYC).", "Together these used 8.6 vCPU-minutes."]}}